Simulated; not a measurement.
{"formula": "IrSb2", "space_group": "P2_1/c", "property": "surface energy and band edges", "of": {"face": "(1 0 0)", "termination": "Sb, with Ir at 0.44 Å beneath it as cut"}, "method": {"name": "r²SCAN on a slab, with HSE06 for the band edges that are marked so", "program": "our DFT code", "known_error": "In our tests on ten faces, ionisation energies were on average 0.4 eV off in HSE06 and 0.8 in r²SCAN, and up to 1.1 and 1.7 too low (MgO), and seven faces' affinities 0.3 and 0.4 eV off on average, and up to 0.9 and 1.2; the surface energy is untested."}, "notes": ["The band edges given are the crystal's own.", "The surface stress is rough: in our test on one face of a metal, it went from 0.8 to 1.9 N/m with the mesh and the thickness.", "The cut breaks 9.0 Ir–Sb (2.63 Å) and 4.5 Ir–Ir (3.17 Å) bonds per nm², for the two new faces together.", "The slab is bare and stoichiometric. A learned potential (PET-OMat) chose its cut and starting positions, from which r²SCAN relaxed it, with its middle held. A reconstruction may have been missed.", "The values leave out spin–orbit coupling."], "caution": "Some of these results are doubtful; see the notes after them.", "values": {"surface_energy_J_per_m2": 1.19, "ionisation_energy_eV": 4.82, "electron_affinity_eV": 4.26, "ionisation_energy_hse06_eV": 4.84, "electron_affinity_hse06_eV": 4.08, "work_function_eV": 4.73, "gap_at_face_eV": 0.0, "tensile_surface_stress_averaged_over_directions_N_per_m": 0.5, "outer_atoms_move_out_from_slab_middle_A": {"Sb": -0.01}}, "structure": {"cell": {"a": 6.647, "b": 6.594, "c": 6.746, "beta": 114.76}, "sites": [["Ir", "4e", 0.2287, 0.0007, 0.21], ["Sb", "4e", 0.1555, 0.6372, 0.3225], ["Sb", "4e", 0.3505, 0.1338, 0.6223]], "relaxed_in": "r²SCAN", "starting_structure": "a calculated one from the Materials Project", "slab": {"atoms": 36, "thickness_A": 18.1, "surface_cell": {"a": 6.59, "b": 6.75, "gamma": 90.0}}}, "ground_state": {"method": "r²SCAN", "program": "our DFT code", "energy_above_hull_meV_per_atom": 0, "magnetic_order": "none"}, "notes_on_the_results": {"notes": ["The face has states of its own at the Fermi level. Moments or a larger reconstruction could open a gap and lower the energy.", "The band edges in HSE06 rest on its gap for the crystal, of 0.76 eV. In our tests on eight semiconductors of Ru or Ir, HSE06's gaps were 0.3 eV wider than measured on average, and r²SCAN's were the nearer in six.", "HSE06 was run on a mesh that is coarse for a slab with no gap, so its band edges are less sure.", "The surface stress isn't converged with thickness: a thinner slab gives 0.3 N/m.", "Another cut of this face gives 1.06 J/m².", "The remaining notes are on the crystal's structure and ground state.", "An estimate puts this formula's other structure higher. It rests on a stored DFT result in ABINIT's r²SCAN, shifted by a fit to the scale of our DFT code's r²SCAN. Only the shift depends on a structure that a learned potential relaxed.", "Without spin–orbit coupling, a narrow gap in r²SCAN of a compound of Sb, Te, Hg or Tl can be too wide as well as too narrow."]}, "run_times": {"this_property": ["The learned potential PET-OMat, first guess at the structure, which DFT may not use (12 atoms): 12 s on 4 vCPUs (AMD EPYC).", "The learned potential PET-OMat, screening and relaxations of candidate slabs, 3 runs (at most 128 atoms): from 29 s (1 face) to 3.0 min (14 faces) on 16 vCPUs (Intel Xeon), summing to 4.2 min.", "Our DFT code, r²SCAN relaxation in a fixed cell, 11 runs (cell with vacuum): from 22 s (24 atoms, 16 k-points, 6 steps) to 77 s (36 atoms, 36 k-points, 4 steps) on 16 vCPUs (AMD EPYC), summing to 7.9 min.", "Our DFT code, r²SCAN single point, 11 runs: from 14 s (24 atoms, 25 k-points, cell with vacuum) to 76 s (12 atoms, 891 k-points) on 16 vCPUs, summing to 8.0 min.", "Our DFT code, r²SCAN single point, 5 runs: from 20 s (24 atoms, 9 k-points, cell with vacuum) to 35 s (24 atoms, 12 k-points, cell with vacuum) on 4 vCPUs, summing to 2.3 min.", "Our DFT code, r²SCAN single point with band energies, 2 runs (36 atoms, cell with vacuum): 59 s (81 k-points, bands at 16 k-points) and 64 s (25 k-points, bands at 20 k-points) on 16 vCPUs (AMD EPYC).", "Our DFT code, r²SCAN single point with band energies, 2 runs (12 atoms, bands at 1 k-point): 11 s (64 k-points) and 28 s (72 k-points) on 4 vCPUs.", "Our DFT code, HSE06 single point with band energies (12 atoms, 64 k-points, bands at 8 k-points): 49 s on 16 vCPUs (AMD EPYC).", "Our DFT code, HSE06 single point, 4 runs (24 atoms, cell with vacuum): from 56 s (12 k-points) to 2.2 min (16 k-points) on 16 vCPUs, summing to 6.3 min.", "Together these used 8.0 vCPU-hours.", "These runs were for 4 cuts of its faces together."]}}